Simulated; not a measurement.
{"formula": "Cs3NaIrO4", "space_group": "C2/c", "property": "electric field gradients and quadrupole couplings", "method": {"name": "r²SCAN", "program": "dft", "known_error": "These runs use the DFT code's usual PAW data, as the ground state did."}, "notes": ["The gradients are for atoms at rest. Vzz is the tensor's principal value of largest size. A coupling is the size of eQVzz/h, for the isotope's tabulated quadrupole moment Q (Stone, IAEA, INDC(NDS)-0833, 2021). A site's number counts its element's sites in the structure's order.", "Spin–orbit coupling is left out, which can move the gradients at and beside Ir. In our tests it moved some heavy elements' by next to nothing, and Bi's in Bi₂Se₃ by over half.", "The gradients are those of the magnetic state, whose order, uneven filling of the orbitals or slight distortion can give a site a gradient or an asymmetry that the structure's symmetry forbids. Where it makes a site's atoms differ, the largest is given. An NQR line leaves out the hyperfine field of that order, which would split it.", "The gradient at Ir depends on how its open d shell is filled, which spin–orbit coupling, left out here, can change. In our tests on four salts of Fe with nearly degenerate d orbitals, the splittings were mostly 1.6 to 3 times too large.", "The remaining notes are on the crystal's structure and ground state.", "The magnetic orders were compared without spin–orbit coupling, which is strong on Ir, and can change which is lowest.", "r²SCAN can choose the wrong magnetic order, or give one to a crystal that really has none."], "caution": "Some of these results are doubtful; see the notes after them.", "structure": {"cell": {"a": 10.879, "b": 11.039, "c": 6.859, "beta": 96.5}, "sites": [["Cs", "4e", 0, 0.0979, 0.25], ["Cs", "8f", 0.1631, 0.4207, 0.4354], ["Na", "4e", 0, 0.7729, 0.25], ["Ir", "4c", 0.25, 0.25, 0], ["O", "8f", 0.0935, 0.3262, 0.0178], ["O", "8f", 0.1656, 0.1141, 0.8733]], "relaxed_in": "r²SCAN", "starting_structure": "a guess, made by putting other elements into another crystal's structure, and relaxing or resizing it with learned potentials"}, "values": {"sites": {"Cs1": {"Vzz_1e21_V_per_m2": 15.0, "asymmetry": 0.12, "isotope": "133Cs", "quadrupole_coupling_size_MHz": 1.25, "highest_NQR_line_MHz": 0.267}, "Cs2": {"Vzz_1e21_V_per_m2": 15.7, "asymmetry": 0.32, "isotope": "133Cs", "quadrupole_coupling_size_MHz": 1.3, "highest_NQR_line_MHz": 0.277}, "Na": {"Vzz_1e21_V_per_m2": -3.06, "asymmetry": 0.85, "isotope": "23Na", "quadrupole_coupling_size_MHz": 7.7, "highest_NQR_line_MHz": 4.29}, "Ir": {"Vzz_1e21_V_per_m2": 53.7, "asymmetry": 0.03, "Vzz_axis": "at 90° to its shortest bond (to O)", "isotope": "191Ir", "quadrupole_coupling_size_MHz": 1060, "highest_NQR_line_MHz": 530}, "O1": {"Vzz_1e21_V_per_m2": -6.78, "asymmetry": 0.12, "isotope": "17O", "quadrupole_coupling_size_MHz": 4.2, "highest_NQR_line_MHz": 1.26}, "O2": {"Vzz_1e21_V_per_m2": -6.97, "asymmetry": 0.09, "isotope": "17O", "quadrupole_coupling_size_MHz": 4.31, "highest_NQR_line_MHz": 1.29}}}, "ground_state": {"method": "r²SCAN", "program": "dft", "energy_above_hull_meV_per_atom": 0, "magnetic_order": "antiferromagnetic"}, "notes_on_the_results": {"notes": ["Among the atoms of Ir, Vzz lies along 2 different directions.", "By Löwdin's projections in the DFT code, Ir's d orbitals hold 6.95 electrons, and dxy + dx²−y² − (dxz + dyz)/2 − dz² is −0.72, with z along the axis of Vzz. These counts move charge from anions to cations, so they compare only between sites with like neighbours, and to about 0.03 electron. A positive imbalance makes Vzz more positive, but uneven p orbitals, which aren't counted, often outweigh it.", "The gradient at Ir is less sure than the known error says.", "Where the asymmetry is near 1, Vzz's sign and axis say little.", "The remaining notes are on the crystal's structure and ground state.", "Without a U, the gap in r²SCAN of a compound with moments on an open d shell can be several times too narrow."]}, "run_times": {"this_property": ["r²SCAN single point with electric field gradients (18 atoms, 108 k-points, spin-polarised): 2.2 min on 4 vCPUs (Intel Xeon).", "r²SCAN single point (18 atoms, 108 k-points, spin-polarised): 33 s on 16 vCPUs (AMD EPYC).", "Together these used 18 vCPU-minutes."]}}